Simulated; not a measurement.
{"formula": "NaEuIrH6", "space_group": "F-43m", "property": "refractive index and optical absorption", "method": {"name": "r²SCAN by independent particles, moved to HSE06's gap, without excitons, local fields, phonons or spin–orbit coupling", "program": "dft", "known_error": "In our test on PbTe, whose gap spin–orbit coupling nearly closes, this method falsely made it a solar cell of 28% efficiency."}, "notes": ["Spin–orbit coupling, which is left out, may change the gap and this spectrum.", "The onsets share the error of HSE06's gap. In our tests on three rock-salt chalcogenides of divalent europium, HSE06's gap was 1 to 1.5 eV narrower than the measured one, and we have no test on its other compounds.", "The remaining notes are on the crystal's structure and ground state.", "r²SCAN can make the volume of a compound of divalent Eu 5% too small.", "r²SCAN puts europium's filled 4f states too high, so the real gap may be much wider than r²SCAN's.", "With spin–orbit coupling a gap in r²SCAN is usually too narrow, so it needn't be nearer the real one than the gap without.", "r²SCAN can choose the wrong magnetic order, or give one to a crystal that really has none."], "caution": "Some of these results are doubtful; see the notes after them.", "structure": {"cell": {"a": 7.366}, "sites": [["Na", "4a", 0, 0, 0], ["Eu", "4b", 0.5, 0.5, 0.5], ["Ir", "4c", 0.25, 0.25, 0.25], ["H", "24g", 0.0227, 0.25, 0.25]], "relaxed_in": "r²SCAN", "starting_structure": "a calculated one, made by putting other elements into a structure from the Materials Project or the Crystallography Open Database and relaxing it with the learned potential PET-OMat"}, "values": {"refractive_index_at_long_wavelengths": 2.15, "electronic_permittivity": 4.63, "refractive_index_at_589_nm": 2.43, "abbe_number": null, "onset_of_direct_absorption_at_1_per_μm_eV": 1.89, "onset_above_band_gap_eV": 0.01, "onset_of_direct_absorption_at_10_per_μm_eV": 1.93, "direct_absorption_at_589_nm_per_μm": 15, "efficiency_of_an_ideal_solar_cell_0.5_μm_thick_by_direct_absorption_percent": 25.0}, "ground_state": {"method": "r²SCAN", "program": "dft", "energy_above_hull_meV_per_atom": 0, "magnetic_order": "ferromagnetic"}, "notes_on_the_results": {"notes": ["Spin–orbit coupling takes much of r²SCAN's gap, so this spectrum, which lacks it, may be far from the real one.", "Every transition is moved up by 1.74 eV, which makes the least direct gap 1.89 eV, as in HSE06. That is also its band gap.", "The transition across r²SCAN's least direct gap, at X, is weak: its Kane energy 2|p|²/m is 0.08 eV, as a mean over polarisations. That is summed over the 6 transitions within about 0.03 eV of the lowest. No transition at that point up to 3.0 eV higher has a mean Kane energy of 1 eV. But absorption is strong just above that gap, so the transition across the least direct gap doesn't describe the edge.", "Up to 9 eV, the mean ε₂, smoothed by 0.1 eV, has 5 peaks, of which the lowest in energy and the most prominent are 3.3 at 2.1 eV, 0.93 at 4.0 eV, 1.6 at 4.6 eV and 6.9 at 7.8 eV.", "Light of 589 nm lies above the direct gap, so the index there is the real part of a complex one, which we haven't tested and which can change fast with the wavelength. The index doesn't rise from 656 nm to 486, where it is 2.91 and 1.99, so it has no Abbe number.", "Sunlight (AM1.5G) offers 17.3 mA/cm² above the band gap of 1.89 eV, of which a film 500 nm thick on a mirror, with no reflection at its front, absorbs 17.1. With only the radiative loss of a perfect absorber with that gap, a film's efficiency would be 25.0%. That is as uncertain as the absorption near the edge.", "The shift exceeds the gap that it corrects, so the strength of the absorption near the edge is uncertain. Where that absorption is strong, the index is uncertain too, even at long wavelengths. In a magnet one shift for all transitions is crude, and those within an ion's own shell, which colour many such crystals, are missing. If p, d or f levels of Ir form a band edge, spin–orbit coupling mixes them, which can brighten a weak or forbidden transition, though not one that parity forbids. r²SCAN misplaces the f levels of Eu, so the transitions from or to them are unreliable."]}, "run_times": {"this_property": ["HSE06 single point with band energies (9 atoms, 4×4×4 k-mesh, bands at 1 k-point, spin-polarised): 7 s on 16 vCPUs (AMD EPYC).", "r²SCAN single point with independent-particle optics (9 atoms, 8×8×8 k-mesh, 69 bands, k·p interpolation between the k-points, spin-polarised): 65 s on 4 vCPUs (Intel Xeon).", "r²SCAN single point with independent-particle optics (9 atoms, 8×8×8 k-mesh, 1 k-point for the optics, 28 empty bands, spin-polarised): 49 s on 4 vCPUs (Intel Xeon).", "Together these used 9.5 vCPU-minutes."]}}